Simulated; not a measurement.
{"formula": "CuPN2", "space_group": "I-42d", "property": "point defect", "of": {"defect": "Mn on Cu's site"}, "method": {"name": "HSE06 supercell at one k-point, with the atoms held where r²SCAN left them after a search in PBEsol, and corrected for its size", "program": "VASP 6.6.1, with our DFT code for the band gap and the permittivities, and pydefect 0.10.1 for the correction", "known_error": "Twelve levels of V to Ni in five semiconductors, none an oxide or halide, lay 0.2 eV too near the valence band on average and up to 0.75."}, "notes": ["Charges from +4 to −4 were calculated, in a supercell of 96 atoms whose images lie 9.9 Å apart. There, at one mean-value k-point, away from Γ, VASP relaxed 41 defect structures with PBEsol, and then, with r²SCAN, the best at each charge that the defect held. A relaxation stops, often at its first step in the second functional, once it is predicted to gain under 4 meV more in the first or 8 meV in the second, and that gain is counted. One that runs out of steps may have up to 50 meV left. The size correction (after Kumagai and Oba) uses a static permittivity of 10.3 to 10.4 by axis.", "Where Mn has a partly filled d or f shell, its levels are less sure, since its structures and spins are r²SCAN's, and a hybrid too can misplace such a shell.", "Only the nearest neighbours are listed, so longer bonds may be left out.", "The remaining notes are on the crystal's structure and ground state.", "The gap in r²SCAN is typically 20 to 30% too narrow, by our tests."], "caution": "Some of these results are doubtful; see the notes after them.", "values": {"host_band_gap_eV": 3.29, "stable_charges": [1, 0], "transition_levels": [{"charges": "+1/0", "above_valence_band_eV": 3.03, "below_conduction_band_eV": 0.25}]}, "structure": {"cell": {"a": 4.461, "c": 7.692}, "sites": [["Cu", "4a", 0, 0, 0], ["P", "4b", 0, 0, 0.5], ["N", "8d", 0.3341, 0.25, 0.125]], "relaxed_in": "r²SCAN", "starting_structure": "a calculated one from the Materials Project"}, "ground_state": {"method": "r²SCAN", "program": "our DFT code", "energy_above_hull_meV_per_atom": 16, "magnetic_order": "none"}, "notes_on_the_results": {"notes": ["VASP then ran HSE06 on three of the defect's structures and on the perfect cell, with the atoms held. Those are the states that were stable in r²SCAN or might become so, and the hybrid hasn't tested any other charge. The valence-band top is the perfect cell's highest level, moved by r²SCAN's step from its k-point to the true top, and the gap of 3.3 eV is HSE06's by our DFT code.", "As the Fermi level rises through the gap, the defect's charge goes from +1 to 0. (+1/0) lies 3.03 eV above the valence-band top and 0.25 eV below the conduction-band bottom. No negative state was found to be stable in the gap.", "Counting from the valence-band top, the study from r²SCAN's energies, in the same gap, has (+1/0) at 2.97 eV.", "At a charge of +1, with five unpaired electrons and 94% of the atoms' spin on one Mn, it has 4 N at 2.11 Å, where Cu had 4 N at 2.09 Å. At a charge of 0, with four unpaired electrons and 95% of the atoms' spin on one Mn, it has 4 N at 2.10 to 2.21 Å, where Cu had 4 N at 2.09 Å.", "HSE06 often makes so wide a gap too narrow, by a few tenths of an eV or, in the widest, by over 2 eV, so levels may lie further from one edge or both than is given, and one just inside the true gap may be missed."]}, "run_times": {"this_property": ["Our DFT code, r²SCAN single point (8 atoms, 5×5×5 k-mesh): 5 s on 4 vCPUs (AMD EPYC).", "Our DFT code, HSE06 single point with band energies (8 atoms, 5×5×5 k-mesh, bands at 2 k-points): 12 s on 16 vCPUs (AMD EPYC).", "Our DFT code, r²SCAN single point with band energies (8 atoms, 245 k-points, bands at 4 k-points): 7 s on 4 vCPUs (AMD EPYC).", "Our DFT code, r²SCAN DFPT Γ-point phonons, permittivity and Born charges with their ground state (8 atoms, 200 k-points, further k-points of its own for the field's response): 14 s on 16 vCPUs (AMD EPYC).", "pydefect, finite-size charge corrections, 47 runs: 2 to 4 s each on 4 vCPUs, summing to 2.1 min.", "Its runs, timed or not, include those on the perfect crystal, and the semilocal search for the defect's structures."]}}